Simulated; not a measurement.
{"formula": "RhTeCl", "space_group": "C2/m", "property": "infrared spectrum", "method": {"name": "r²SCAN+rVV10, from the harmonic vibrations at Γ and the Born charges, with the response to a field in r²SCAN", "program": "dft", "known_error": "In our tests of r²SCAN on 200 measured infrared and Raman lines of 41 crystals, half of the frequencies were within 1.6% and nine in ten within 7%, soft ones worst, but no intensity was compared with a measurement."}, "notes": ["By symmetry, the optical modes are 6Ag + 3Bg, seen in Raman spectra alone; and 2Au + 4Bu, seen in infrared spectra alone.", "Only a few kinds of bond are examined in naming a mode's motion, so it may also stretch others.", "The lines are at their harmonic, transverse frequencies. Stability away from Γ wasn't calculated. Intensities are areas, averaged over directions and for a mole of the formula as it's written. A relative one has the largest as 100, and is null where symmetry forbids the line. Brackets give the direction of the field that is absorbed. Only the main shares of the kinetic energy are given.", "The values leave out spin–orbit coupling."], "caution": "Some of these results are doubtful; see the notes after them.", "structure": {"cell": {"a": 13.031, "b": 3.665, "c": 6.661, "beta": 118.63}, "sites": [["Rh", "4i", 0.2485, 0, 0.2532], ["Te", "4i", 0.3664, 0, 0.0348], ["Cl", "4i", 0.1316, 0, 0.464]], "relaxed_in": "r²SCAN+rVV10", "starting_structure": "a calculated one from the Materials Project"}, "values": {"infrared_active_lines": 6, "strongest_line_cm-1": 146, "its_intensity_km_per_mol": 161, "total_intensity_km_per_mol": 402, "highest_polar_longitudinal_frequency_cm-1": 258, "lines": [{"frequency_cm-1": 84, "symmetry": "Ag", "relative_intensity": null, "raman_active": true, "kinetic_energy": "Te 50%, Rh 42%"}, {"frequency_cm-1": 101, "symmetry": "Bg", "relative_intensity": null, "raman_active": true, "kinetic_energy": "Te 62%, Rh 33%"}, {"frequency_cm-1": 146, "symmetry": "Au (∥ b)", "relative_intensity": 100, "raman_active": false, "kinetic_energy": "Cl 79%, Te 21%", "motion": "stretches Rh–Cl"}, {"frequency_cm-1": 152, "symmetry": "Ag", "relative_intensity": null, "raman_active": true, "kinetic_energy": "Te 83%"}, {"frequency_cm-1": 157, "symmetry": "Bu (⊥ b)", "relative_intensity": 25, "raman_active": false, "kinetic_energy": "Cl 66%, Te 32%"}, {"frequency_cm-1": 165, "symmetry": "Bg", "relative_intensity": null, "raman_active": true, "kinetic_energy": "Cl 81%, Te 15%"}, {"frequency_cm-1": 177, "symmetry": "Ag", "relative_intensity": null, "raman_active": true, "kinetic_energy": "Cl 55%, Te 27%, Rh 18%"}, {"frequency_cm-1": 199, "symmetry": "Bu (⊥ b)", "relative_intensity": 97, "raman_active": false, "kinetic_energy": "Cl 80%, Te 20%", "motion": "stretches Rh–Cl"}, {"frequency_cm-1": 208, "symmetry": "Ag", "relative_intensity": null, "raman_active": true, "kinetic_energy": "Cl 66%, Rh 23%"}, {"frequency_cm-1": 218, "symmetry": "Bg", "relative_intensity": null, "raman_active": true, "kinetic_energy": "Rh 64%, Te 22%", "motion": "stretches Rh–Te and Rh–Cl"}, {"frequency_cm-1": 219, "symmetry": "Au (∥ b)", "relative_intensity": 1, "raman_active": false, "kinetic_energy": "Rh 61%, Te 31%", "motion": "stretches Rh–Te"}, {"frequency_cm-1": 224, "symmetry": "Bu (⊥ b)", "relative_intensity": 3, "raman_active": false, "kinetic_energy": "Rh 59%, Cl 21%, Te 20%", "motion": "stretches Rh–Te and Rh–Cl"}, {"frequency_cm-1": 227, "symmetry": "Ag", "relative_intensity": null, "raman_active": true, "kinetic_energy": "Cl 50%, Rh 32%, Te 18%", "motion": "stretches Rh–Cl and Rh–Te"}, {"frequency_cm-1": 246, "symmetry": "Ag", "relative_intensity": null, "raman_active": true, "kinetic_energy": "Rh 77%", "motion": "stretches Rh–Te and Rh–Cl"}, {"frequency_cm-1": 249, "symmetry": "Bu (⊥ b)", "relative_intensity": 23, "raman_active": false, "kinetic_energy": "Rh 61%, Te 32%", "motion": "stretches Rh–Te"}]}, "ground_state": {"method": "r²SCAN+rVV10", "program": "dft", "energy_above_hull_meV_per_atom": 0, "magnetic_order": "none"}, "notes_on_the_results": {"notes": ["The second strongest line, at 199 cm⁻¹, is 97% as strong as the strongest, so a small error could make them change places.", "The Born charges, as means over directions and each element's atoms, are 0.71 for Rh, 1.20 for Te and −1.90 for Cl. A line's dipole needn't follow from the mean Born charges, since their principal values run from 0.07 to 1.68 for Rh, from 0.79 to 1.84 for Te and from −2.51 to −0.99 for Cl.", "The remaining notes are on the crystal's structure and ground state.", "In our tests on compounds of Rh, Ir, Pd, Pt or Au with oxygen or a halogen, so narrow a gap in r²SCAN+rVV10 was typically 45 to 65% narrower than HSE06's, which may itself be too wide."]}, "run_times": {"this_property": ["r²SCAN+rVV10 finite-difference Γ-point phonons with their ground state (6 atoms, 200 k-points): 72 s on 16 vCPUs (Intel Xeon).", "r²SCAN DFPT permittivity and Born charges with their ground state (6 atoms, 200 k-points, further k-points of its own for the field's response): 39 s on 16 vCPUs (AMD EPYC).", "Together these used 30 vCPU-minutes."]}}